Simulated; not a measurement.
{"formula": "PtAs2", "space_group": "Pa-3", "property": "relaxed structure and ground state", "method": {"name": "LDA", "program": "dft", "in_general": "The crystal is relaxed with density functional theory in a plane-wave PAW code, using LDA, the local density approximation, with spin. DFT starts from a learned potential's guess (PET-MAD or PET-OMat) where that lies near the starting structure, and from the starting structure too where the guess goes far. A few collinear magnetic orders are tried wherever a moment survives, and the relaxation keeps the starting symmetry unless such an order lowers it. All this is at 0 K, for perfectly ordered crystals, without zero-point energy, spin–orbit coupling, a Hubbard U or long-range dispersion forces.", "caveats": ["Its PAW files were made for PBE, and in tests two programs' LDA formation energies typically differed by 0.01 eV per atom, and by 0.02 in oxides."]}, "structure": {"cell": {"a": 5.943}, "sites": [["Pt", "4a", 0, 0, 0], ["As", "8c", 0.3831, 0.3831, 0.3831]], "relaxed_in": "LDA", "starting_structure": "a measured one from the Crystallography Open Database", "before_relaxation": {"space_group": "Pa-3", "cell": {"a": 5.967}, "sites": [["Pt", "4a", 0, 0, 0], ["As", "8c", 0.383, 0.383, 0.383]]}}, "values": {"volume_Å3_per_atom": 17.49, "density_g_per_cm3": 10.91, "formation_energy_eV_per_atom": -0.567, "band_gap_eV": 0.25, "least_direct_gap_eV": 1.0, "magnetic_order": "none"}, "measured": ["Measured at an unlisted temperature: a = 5.967 Å (Stassen and Heyding, Canadian Journal of Chemistry, 1968; COD 9012408). The relaxed volume is 1.2% smaller. In the measured cell, the relaxed fractional coordinates put every atom within 0.01 Å of its measured place."], "notes_on_the_results": {"notes": ["Relaxed PtAs₂: space group Pa-3, 12 atoms in the primitive cell, 17.49 Å³ per atom, 10.91 g/cm³", "Neighbours: Pt has 6 As at 2.48 Å [PtAs₆ octahedron, angles 85 to 95°]. As has 1 As at 2.41 Å and 3 Pt at 2.48 Å.", "Formation energy: −0.567 eV per atom, from fcc Pt (space group Fm-3m) and grey As (space group R-3m).", "Magnetism: no moments survive from a start with parallel spins.", "Band gap (LDA): 0.25 eV, indirect, from a point near k = (0.39, 0, 0.35) to R. The least direct gap is 1.00 eV, at a point near k = (0.24, 0.06, 0). Here k is in the reciprocal axes of the conventional cell."]}, "run_times": {"this_calculation": ["LDA single point, 3 runs (12 atoms): from 5 s (250 k-points) to 8 s (54 k-points, spin-polarised) on 4 vCPUs (Intel Xeon), summing to 19 s.", "LDA relaxation (12 atoms, 5×5×5 k-mesh, 5 steps): 18 s on 4 vCPUs (Intel Xeon).", "LDA single point with band energies, 3 runs (12 atoms, 108 k-points): from 29 s (bands at 63 k-points) to 36 s (bands at 89 k-points) on 4 vCPUs (AMD EPYC), summing to 95 s.", "Together these used 8.8 vCPU-minutes."]}}